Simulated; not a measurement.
{"formula": "C16H12BrFO2S", "space_group": "P-1", "property": "relaxed structure and formation energy", "method": {"name": "r²SCAN+rVV10", "program": "dft", "known_error": "On molecular and organic crystals with hydrogen in our tests, none with a Hubbard U, it put 14 formation energies 0.1 eV per atom below their measured enthalpies, and made volumes 5% too small, on average. Its competing phases and elements may have used any of our builds. Put on one zero, their energies agreed within 0.13 meV per atom in nine of ten, but about one magnetic run in fifty ended in another state."}, "notes": ["The hull is built from a list of measured and predicted phases of these elements, in the same method. Most of those were relaxed by a learned potential and then loosely by DFT, which in a few left the potential's cell as it was.", "The formation energy leaves out zero-point energy, which matters with so much hydrogen.", "The cohesive energy is relative to free atoms, and not to free molecules.", "An organic compound can lie far above the hull and still keep, since its bonds change only over high barriers.", "The groups are judged by their atoms' distances, and leave out bonds to metals.", "A label such as C1 counts that element's sites, in the structure's order.", "The formation energy is relative to graphite, H₂ molecules, O₂ molecules, orthorhombic S₈, solid Br₂ and F₂ molecules.", "Our list of phases has no other structure of this formula, so none was compared.", "In a crystal of molecules, the gap in r²SCAN+rVV10 was typically 35 to 45% narrower than by G₀W₀ in our tests."], "values": {"formation_energy_eV_per_atom": -0.139, "energy_above_hull_meV_per_atom": 252, "cohesive_energy_eV_per_atom": 5.06, "band_gap_eV": 3.53, "gap_is_direct": false, "least_direct_gap_eV": 3.61, "density_g_per_cm3": 1.73, "volume_Å3_per_atom": 10.7, "magnetic_order": "none", "covalent_groups_of_non_metals_per_formula_unit": {"C16H12BrFO2S": 1}, "dimensions_of_bonding": 0, "is_polar": false, "nearest_neighbours_Å": {"C–H": 1.08, "C–F": 1.35, "C–C": 1.36, "C–O": 1.37, "O–S": 1.5, "C–Br": 1.91}, "neighbours": {"C1, C4, C5, C10, C14 and C15": "1 H at 1.08 to 1.09 Å and 2 C at 1.38 to 1.40 Å (C–C–C 116 to 121°)", "C2": "1 F at 1.35 Å and 2 C at 1.38 and 1.39 Å", "C3 and C8": "3 H at 1.09 Å and 1 C at 1.47 to 1.50 Å", "C6 and C11": "2 C at 1.36 to 1.44 Å (107 to 121° apart) and 1 S at 1.75 to 1.80 Å", "C7 and C9": "2 C at 1.36 to 1.47 Å and 1 O at 1.37 to 1.38 Å", "C12 and C13": "3 C at 1.39 to 1.50 Å", "C16": "2 C at 1.38 and 1.40 Å (123° apart) and 1 Br at 1.91 Å", "H1, H2, H3, H4, H5, H6, H7, H8, H9, H10, H11 and H12": "1 C at 1.08 to 1.09 Å", "O1": "2 C at 1.37 and 1.38 Å (107° apart)", "O2": "1 S at 1.50 Å", "S": "1 O at 1.50 Å and 2 C at 1.75 and 1.80 Å", "Br": "1 C at 1.91 Å", "F": "1 C at 1.35 Å"}, "lowest_mixture_of_other_formulas": [{"formula": "C", "share_of_atoms": 0.439}, {"formula": "CH4", "space_group": "I-43m", "share_of_atoms": 0.227, "formation_energy_eV_per_atom": -0.258, "structure_is_from": "the Materials Project"}, {"formula": "(H3O)Br", "space_group": "R3m", "share_of_atoms": 0.151, "formation_energy_eV_per_atom": -0.827, "structure_is_from": "the Materials Project"}, {"formula": "(H3O)F", "space_group": "Pnma", "share_of_atoms": 0.151, "formation_energy_eV_per_atom": -1.363, "structure_is_from": "the Materials Project"}, {"formula": "S", "share_of_atoms": 0.03}], "energy_above_that_mixture_meV_per_atom": 252}, "structure": {"cell": {"a": 7.575, "b": 8.522, "c": 12.055, "alpha": 96.14, "beta": 92.94, "gamma": 113.48}, "sites": [["C", "2i", 0.0095, 0.3113, 0.4159], ["C", "2i", 0.0238, 0.1771, 0.577], ["C", "2i", 0.104, 0.463, 0.8777], ["C", "2i", 0.1153, 0.2602, 0.4901], ["C", "2i", 0.1672, 0.8587, 0.4077], ["C", "2i", 0.1831, 0.7226, 0.57], ["C", "2i", 0.189, 0.649, 0.8693], ["C", "2i", 0.2002, 0.0701, 0.1095], ["C", "2i", 0.2673, 0.9234, 0.9324], ["C", "2i", 0.2719, 0.8059, 0.4824], ["C", "2i", 0.2804, 0.7402, 0.7875], ["C", "2i", 0.2846, 0.072, 0.9998], ["C", "2i", 0.3347, 0.9199, 0.8267], ["C", "2i", 0.3838, 0.2252, 0.9558], ["C", "2i", 0.4311, 0.0732, 0.7836], ["C", "2i", 0.4538, 0.2231, 0.851], ["H", "2i", 0.0539, 0.588, 0.1281], ["H", "2i", 0.0775, 0.377, 0.3472], ["H", "2i", 0.1276, 0.1582, 0.1163], ["H", "2i", 0.1456, 0.393, 0.8103], ["H", "2i", 0.1536, 0.4393, 0.9583], ["H", "2i", 0.0947, 0.9412, 0.1181], ["H", "2i", 0.2325, 0.9296, 0.3405], ["H", "2i", 0.2643, 0.2823, 0.4798], ["H", "2i", 0.3117, 0.113, 0.1806], ["H", "2i", 0.4223, 0.8303, 0.4743], ["H", "2i", 0.4043, 0.3467, 0.0043], ["H", "2i", 0.4802, 0.0745, 0.701], ["O", "2i", 0.1772, 0.7579, 0.9576], ["O", "2i", 0.4744, 0.2634, 0.3598], ["S", "2i", 0.3177, 0.6446, 0.6598], ["Br", "2i", 0.4226, 0.5631, 0.2062], ["F", "2i", 0.1264, 0.1288, 0.6503]], "relaxed_in": "r²SCAN+rVV10", "before_relaxation": {"source": "a measured one from the Crystallography Open Database", "space_group": "P-1", "cell": {"a": 7.67, "b": 8.631, "c": 12.322, "alpha": 96.08, "beta": 91.51, "gamma": 113.61}, "sites": [["C", "2i", 0.0103, 0.3142, 0.4132], ["C", "2i", 0.025, 0.1845, 0.5704], ["C", "2i", 0.1024, 0.4617, 0.8717], ["C", "2i", 0.1149, 0.2668, 0.4853], ["C", "2i", 0.1626, 0.854, 0.4134], ["C", "2i", 0.1803, 0.7224, 0.5717], ["C", "2i", 0.1864, 0.6468, 0.8642], ["C", "2i", 0.2076, 0.0523, 0.1104], ["C", "2i", 0.2629, 0.9164, 0.9295], ["C", "2i", 0.2667, 0.805, 0.4855], ["C", "2i", 0.2736, 0.74, 0.7843], ["C", "2i", 0.2847, 0.0608, 0.9992], ["C", "2i", 0.3261, 0.9169, 0.8244], ["C", "2i", 0.3805, 0.2131, 0.9574], ["C", "2i", 0.4195, 0.071, 0.7834], ["C", "2i", 0.4453, 0.2162, 0.8525], ["H", "2i", 0.0367, 0.5793, 0.129], ["H", "2i", 0.0684, 0.3718, 0.3536], ["H", "2i", 0.0742, 0.0378, 0.1036], ["H", "2i", 0.136, 0.4017, 0.8092], ["H", "2i", 0.1523, 0.4401, 0.9399], ["H", "2i", 0.2154, 0.9555, 0.142], ["H", "2i", 0.2202, 0.9127, 0.3541], ["H", "2i", 0.2453, 0.2904, 0.4762], ["H", "2i", 0.2831, 0.1582, 0.1582], ["H", "2i", 0.3969, 0.8283, 0.4756], ["H", "2i", 0.4025, 0.3177, 0.0011], ["H", "2i", 0.463, 0.0759, 0.7118], ["O", "2i", 0.1756, 0.7513, 0.9538], ["O", "2i", 0.481, 0.2564, 0.3614], ["S", "2i", 0.3149, 0.6491, 0.6587], ["Br", "2i", 0.4288, 0.5694, 0.1999], ["F", "2i", 0.1274, 0.139, 0.6421]]}}, "measured": ["The calculation began from the structure of COD 2229305 (Choi et al., Acta Crystallographica E, 2011, doi:10.1107/S1600536810049986)."], "notes_on_the_results": {"notes": ["DFT reaches this structure both by itself and after a learned potential has taken the relaxation's first steps. No distortion of lower symmetry was looked for, except any that an order of spins or orbitals brings, so the crystal may be unstable against one.", "The strongest bonds, judged by their lengths, form separate C₁₆H₁₂O₂SBrF groups, and the shortest contact between those is H–O at 2.25 Å. Between atoms other than H it is C–F at 2.96 Å.", "No moments survive from a start with parallel spins.", "The band gap is indirect, from a point near k = (0.32, 0.02, −0.23) to the zone-boundary point k = (0.5, −0.5, 0). The least direct gap lies at Γ. Here k is in the reciprocal axes of the conventional cell."]}, "run_times": {"relaxation_and_ground_state": ["The learned potential PET-MAD, first guess at the structure, which DFT may not use (66 atoms): 1.8 min on 4 vCPUs (AMD EPYC).", "r²SCAN+rVV10 single point, 2 runs (66 atoms, 18 k-points, spin-polarised): 24 to 35 s each on 16 vCPUs (Intel Xeon).", "r²SCAN+rVV10 relaxation, 4 runs (66 atoms): from 24 s (75 k-points, 2 steps) to 91 s (18 k-points, 22 steps) on 16 vCPUs, summing to 4.0 min.", "r²SCAN+rVV10 single point with band energies, 2 runs (66 atoms, 18 k-points): 45 s (bands at 45 k-points) and 81 s (bands at 96 k-points) on 16 vCPUs (Intel Xeon).", "Together these used 2.0 vCPU-hours."]}}